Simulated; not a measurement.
{"compound": "Co(C15H21Si)", "formula": "C15H21CoSi", "g_per_mol": 288.4, "ligands_with_charges_guessed_from_their_bond_lengths": {"C15H21Si": "CC1=C(C)C(C[Si](C)(C)c2ccc[cH-]2)=C1C, bound by 9 C"}, "crystal": "The start is a measured structure (at 193 K, Chadha et al., 2007, doi:10.1021/om700900e; COD 4074071). As it's used here, it's in P-1 and is made of molecules, with 4 C15H21CoSi in a primitive cell.", "method": "Plane-wave PAW DFT in VASP 6.6.1, at 520 eV, without spin–orbit coupling. rev-vdW-DF2 relaxed the crystal, with its cell and in its starting symmetry unless a mode at Γ proved clearly unstable, and the free molecule. r²SCAN-D4, r²SCAN+rVV10 and, in all but the dearest crystals, PBE0-D4 are single points on those structures. The compound is taken to stay this crystal and to evaporate whole: melting, other crystal forms, the loss of a ligand and decomposition weren't calculated, so a value doesn't show that it can be sublimed. Each molecule is in a cube that keeps it over 9 Å from its images, with a dipole correction. The crystal's k-mesh is 2×2×1 for its energies, in a primitive cell of 8.0×8.9×20.6 Å, and repeats over at least 10.5 Å for its relaxation. PBE0's exact exchange is cut off at 7 Å in both phases. No larger or smaller molecule was tried in the vapour. Its vibrations weren't calculated, so it has no vapour pressure, and the crystal's stability is untested.", "known_errors": ["In a check against measurements, rev-vdW-DF2 met our marks for enthalpies and temperatures, but missed our mark for changes between like compounds. They're mostly halides, carbonyls, cyclopentadienyls and β-diketonates, with no amide or alkoxide. Some vibrations, single points and gases' shapes were redone after its first scores.", "On 69 measured crystals the enthalpy's mean error was 13% in rev-vdW-DF2, 13% in r²SCAN-D4, 19% in r²SCAN+rVV10 and 11% in PBE0-D4, with biases of +8%, +3%, +17% and +3%. Part of that is the measurements', as two of one compound differ by 13% on average, in the 39 that have several. In rev-vdW-DF2 the change between 92 like pairs was off by 14 kJ/mol (81% of its mean size), with the right sign in 40 of the 53 changes of 10 kJ/mol or more.", "On 29, the kelvins at which a measured pressure is reached were off by 8%, 12%, 8% and 12%, in that order of methods, and the pressures by a mean 1.0, 1.6, 1.0 and 1.7 powers of ten. For the 16 metal-organics, hypothetical packings included, log10 of the calculated pressure over the measured one averaged +1.2, +1.9, +0.1 and +2.4, and 9 M(acac)3's entropies of sublimation were 12 to 20% too high, which r²SCAN+rVV10's high enthalpies offset.", "Hypothetical packings were off by 24% in 25 enthalpies and 15% in 6 temperatures, in rev-vdW-DF2. The worst temperature, ZrBr4's, was off by -44%.", "A second DFT program, our DFT code, repeated 44 early crystals' static energies on the same structures. It differed by a mean 1.5% in r²SCAN+rVV10, but was always lower in rev-vdW-DF2: by 4 to 7% for compounds with carbon, and by up to 18% for halides.", "In small crystals, 680 eV (six tested) or finer grids (five) moved the static energies by 0.6% at most. Another 3 Å on the least vacuum and the mesh's least repeat (eleven) moved them by up to 0.3%, or 2% in SbI3. A larger cell for the vibrations moved six crystals' entropies by up to 1.6%, and their lowest optical modes by up to 7%, but in 39 whose first cell had forces of over 0.04 eV/Å it moved the entropy by up to 6%, and in 17 of those a low mode by 10 to 58%. ", "For a random 30 early molecules of over 35 atoms, a longer search of the gas's shapes, from another seed, gained at most 0.6 kJ/mol (0.3% of the static energy). "], "spin": {"net_unpaired_electrons": "0", "about": "No other spin of the crystal's own molecule was calculated."}, "sublimation": [{"change": "Co(C15H21Si), crystal → Co(C15H21Si), gas", "static_energy_kJ_per_mol": {"rev-vdW-DF2": 100.9, "r²SCAN-D4": 90.4, "r²SCAN+rVV10": 103.3, "PBE0-D4": 89.2, "range": "14.1 kJ/mol, 15% of their mean size"}, "enthalpy_at_298_K_kJ_per_mol_guessed_as_2RT_less": {"rev-vdW-DF2": 96.0, "r²SCAN-D4": 85.4, "r²SCAN+rVV10": 98.3, "PBE0-D4": 84.3, "range": "14.0 kJ/mol, 15% of their mean size"}}], "parts_of_the_first_static_energy_kJ_per_mol": {"parting_the_rigid_molecules_in_rev-vdW-DF2": 103.1, "their_relaxing_in_the_gas_in_rev-vdW-DF2": -2.2, "the_D4_term_of_r²SCAN-D4": 61.5, "the_D4_term_of_PBE0-D4": 99.7}, "in_rev-vdW-DF2": {"mean_bonds_Å": {"measured": {"Co–C": 2.025}, "relaxed_crystal": {"Co–C": 2.017}, "gas": {"Co–C": 2.011}}, "crystal": {"density_g_per_cm3": 1.343, "short_contacts_between_molecules_Å": {"C···H": 2.57, "Si···H": 3.04, "H···H": 2.12, "Co···C": 4.27}, "space_group": "P-1", "hall_symbol": "-P 1", "cell_Å_and_degrees": [7.996, 8.881, 20.642, 87.517, 86.272, 77.253], "fractional_sites": "Co 0.2311 0.8273 0.4066; Co 0.7578 0.3484 0.0881; Si 0.3003 0.7898 0.2573; Si 0.7698 0.2617 0.2366; C 0.2865 0.6608 0.5445; C 0.1883 0.4835 0.4067; C 0.6038 0.8111 0.4498; C 0.3917 0.8957 0.1875; C 0.1608 0.6671 0.2262; C 0.4808 0.6680 0.3062; C 0.9901 0.9776 0.4137; C 0.1242 0.0606 0.4153; C 0.0158 0.8948 0.3545; C 0.2325 0.0288 0.3570; C 0.3327 0.6727 0.4739; C 0.2915 0.6003 0.4162; C 0.4633 0.7351 0.4350; C 0.4225 0.6632 0.3769; C 0.1675 0.9244 0.3185; C 0.9319 0.2638 0.9476; C 0.1565 0.2880 0.0894; C 0.6645 0.0551 0.0366; C 0.6009 0.2039 0.2941; C 0.9318 0.3335 0.2814; C 0.8725 0.0902 0.1831; C 0.6591 0.5859 0.0871; C 0.5233 0.5052 0.0833; C 0.7457 0.5331 0.1454; C 0.5274 0.4026 0.1391; C 0.9045 0.2282 0.0180; C 0.9984 0.2350 0.0763; C 0.7958 0.1380 0.0549; C 0.8898 0.1438 0.1133; C 0.6660 0.4175 0.1781; H 0.3682 0.5584 0.5676; H 0.1516 0.6518 0.5535; H 0.3018 0.7635 0.5696; H 0.2624 0.3656 0.4182; H 0.1505 0.4839 0.3564; H 0.0702 0.5038 0.4389; H 0.5718 0.8771 0.4947; H 0.6304 0.8913 0.4101; H 0.7247 0.7244 0.4569; H 0.4779 0.8133 0.1552; H 0.4661 0.9752 0.2049; H 0.2886 0.9643 0.1585; H 0.0547 0.7391 0.1998; H 0.1040 0.6049 0.2661; H 0.2364 0.5812 0.1927; H 0.5252 0.5517 0.2862; H 0.5926 0.7232 0.3007; H 0.8863 0.9800 0.4506; H 0.1382 0.1378 0.4531; H 0.9378 0.8169 0.3401; H 0.3474 0.0733 0.3449; H 0.9884 0.3661 0.9396; H 0.8099 0.2862 0.9232; H 0.0194 0.1656 0.9231; H 0.1532 0.3234 0.1401; H 0.1720 0.3872 0.0574; H 0.2728 0.1951 0.0814; H 0.5853 0.1211 0.9987; H 0.5785 0.0357 0.0786; H 0.7257 0.9410 0.0168; H 0.6560 0.0990 0.3229; H 0.4967 0.1792 0.2666; H 0.5432 0.2959 0.3282; H 0.8699 0.4421 0.3053; H 0.9879 0.2487 0.3188; H 0.0377 0.3567 0.2483; H 0.9976 0.0296 0.2011; H 0.7890 0.0057 0.1871; H 0.6892 0.6736 0.0525; H 0.4313 0.5217 0.0456; H 0.8573 0.5702 0.1613; H 0.4435 0.3220 0.1492"}, "gas": {"Co(C15H21Si)": {"search": "The learned potential OrbMol-v2 relaxed 16 shaken starts, with any groups turned, and no other isomer tried. DFT relaxed the shape that it has in the crystal's start, and the potential's lowest. They ended within 0.3 kJ/mol.", "ligand_atoms_at_bonding_distance": "Co has 9 C", "dipole_D": 1.33, "structure_Å": "Co -0.009 -0.228 0.780; Si 0.441 1.486 -1.760; C -1.331 -2.816 1.999; C -2.912 -0.643 -0.300; C 1.635 -2.763 0.038; C 1.969 2.118 -2.656; C -1.057 2.507 -2.258; C 0.168 -0.370 -2.172; C -0.079 1.180 2.306; C 1.240 0.635 2.184; C -0.438 1.751 1.042; C 1.691 0.875 0.842; C -0.860 -2.012 0.841; C -1.514 -1.114 -0.119; C 0.357 -2.005 0.021; C -0.293 -1.104 -0.941; C 0.650 1.560 0.108; H -1.758 -3.783 1.674; H -2.110 -2.281 2.563; H -0.504 -3.036 2.693; H -3.520 -1.396 -0.835; H -2.955 0.289 -0.884; H -3.396 -0.455 0.672; H 1.973 -2.950 1.070; H 2.434 -2.212 -0.483; H 1.527 -3.743 -0.461; H 1.869 2.017 -3.749; H 2.869 1.560 -2.350; H 2.143 3.182 -2.428; H -0.912 3.567 -1.994; H -1.977 2.161 -1.761; H -1.225 2.450 -3.346; H -0.535 -0.508 -3.014; H 1.132 -0.798 -2.503; H -0.696 1.170 3.201; H 1.807 0.145 2.972; H -1.397 2.210 0.809; H 2.648 0.552 0.434"}}}, "run_times": ["r²SCAN single point on a molecule, to choose its spin, in VASP (38 atoms): 54 s on 16 vCPUs (AMD EPYC).", "rev-vdW-DF2 relaxation of a crystal and its cell in VASP (152 atoms): 2,427 s on 16 vCPUs (AMD EPYC).", "single points on a crystal, up to r²SCAN+rVV10, in VASP (152 atoms): 985 s on 16 vCPUs (Intel Xeon).", "single points on a crystal, up to PBE0, in VASP (152 atoms): 3,725 s on 32 vCPUs (AMD EPYC).", "rev-vdW-DF2 single point on a molecule in its crystal's shape, in VASP, 2 runs (38 atoms): 132 to 150 s each on 16 vCPUs (AMD EPYC, Intel Xeon).", "a search of a molecule's shapes, with the learned potential OrbMol-v2 (38 atoms): 73 s on 8 vCPUs (AMD EPYC).", "rev-vdW-DF2 relaxation of a molecule in VASP, 2 runs (38 atoms): 527 to 822 s each on 16 vCPUs (AMD EPYC).", "single points on a molecule, up to r²SCAN+rVV10, in VASP (38 atoms): 386 s on 16 vCPUs (AMD EPYC).", "single points on a molecule, up to PBE0, in VASP (38 atoms): 286 s on 16 vCPUs (AMD EPYC)."]}